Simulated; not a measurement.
{"formula": "C8H8Cl2CoN2S2", "space_group": "C2/c", "property": "electronic permittivity and Born charges", "method": {"name": "HSE06 perturbation theory, with the ions held, on the structure from r²SCAN+rVV10, in its magnetic order", "program": "dft", "known_error": "In our tests of HSE06 on 15 magnetic insulators, beside four in which it gave no value or didn't finish, the electronic permittivity was typically 6% from the measured one, and no crystal's mean error was much over 10%, except in two compounds of Eu, whose values were 20 and 51% too high, but no tested crystal was molecular or hydrogen-bonded or was made of layers or chains."}, "notes": ["The indices and the reflectance, at normal incidence, hold well below the gap and above the vibrations, and the polarisability is by Clausius and Mossotti's relation. A single permittivity is a mean over directions, and the single index and the reflectance follow from the mean electronic permittivity. The principal indices are listed lowest first, and the birefringence is their spread.", "Tensors have x along a and y in the plane of a and b, and a Born tensor is that of the atom at its site's listed position, with a row for each direction of the field. An element's sites are numbered in the structure's order.", "The structure's stability wasn't tested in HSE06.", "The remaining notes are on the crystal's structure and ground state.", "Without a U, the gap in r²SCAN+rVV10 of a compound with moments on an open d shell can be several times too narrow.", "r²SCAN+rVV10 can choose the wrong magnetic order, or give one to a crystal that really has none."], "caution": "Some of these results are doubtful; see the notes after them.", "values": {"electronic_permittivity": 3.51, "refractive_index": 1.87, "principal_refractive_indices": [1.631, 1.802, 2.15], "birefringence": 0.518, "reflectance_below_the_gap": 0.092, "electronic_polarisability_Å3_per_formula_unit": 30.7, "electronic_permittivity_tensor": [[3.89, 0, 0.95], [0, 3.25, 0], [0.95, 0, 3.39]], "born_charges_e": [{"site": "N", "mean": -1.21, "tensor": [[-0.82, -0.22, -0.42], [0.07, -1.9, -0.33], [-0.27, -0.86, -0.91]]}, {"site": "H1", "mean": 0.15, "tensor": [[0.08, 0, -0.05], [0, 0.11, 0], [-0.02, 0, 0.27]]}, {"site": "H2", "mean": 0.17, "tensor": [[0.18, 0, -0.08], [0, 0.19, 0], [0, 0, 0.14]]}, {"site": "H3", "mean": 0.45, "tensor": [[0.64, -0.11, 0.12], [-0.19, 0.41, -0.21], [0.15, -0.03, 0.3]]}, {"site": "H4", "mean": 0.18, "tensor": [[0.17, 0.01, -0.02], [-0.01, 0.2, 0.04], [-0.04, 0.04, 0.16]]}, {"site": "H5", "mean": 0.59, "tensor": [[0.42, 0.22, 0.15], [0.38, 0.77, 0.42], [0.15, 0.23, 0.58]]}, {"site": "Co", "mean": 1.66, "tensor": [[1.85, 0, 0.14], [0, 1.42, 0], [0.32, 0, 1.7]]}, {"site": "C1", "mean": -0.21, "tensor": [[-0.49, 0, -0.13], [0, 0.24, 0], [-0.21, 0, -0.37]]}, {"site": "C2", "mean": 0.18, "tensor": [[0.38, 0, 0.55], [0, -0.05, 0], [0.16, 0, 0.21]]}, {"site": "C3", "mean": 0.0, "tensor": [[0.07, 0.17, -0.12], [0.03, 0.03, -0.05], [0.01, 0.14, -0.12]]}, {"site": "C4", "mean": -0.51, "tensor": [[-0.76, -0.04, -0.55], [0.2, -0.38, 0.11], [-0.36, 0, -0.4]]}, {"site": "C5", "mean": 1.67, "tensor": [[1.67, 0.22, 1.43], [-0.34, 1.68, 0.42], [1.2, 1.05, 1.65]]}, {"site": "S", "mean": -0.99, "tensor": [[-1.32, -0.19, -0.84], [-0.18, -0.47, -0.22], [-0.99, -0.21, -1.17]]}, {"site": "Cl", "mean": -1.15, "tensor": [[-1.09, -0.26, 0.04], [-0.36, -1.3, 0.12], [0.02, 0.2, -1.07]]}]}, "structure": {"cell": {"a": 10.34, "b": 15.389, "c": 7.285, "beta": 102.85}, "sites": [["N", "8f", 0.2458, 0.1592, 0.1316], ["H", "4e", 0, 0.3266, 0.25], ["H", "4e", 0, 0.6482, 0.25], ["H", "8f", 0.1572, 0.1892, 0.0828], ["H", "8f", 0.2004, 0.4063, 0.41], ["H", "8f", 0.1906, 0.3122, 0.7577], ["Co", "4e", 0, 0.8744, 0.25], ["C", "4e", 0, 0.3969, 0.25], ["C", "4e", 0, 0.5778, 0.25], ["C", "8f", 0.1123, 0.4417, 0.3409], ["C", "8f", 0.1142, 0.4674, 0.838], ["C", "8f", 0.2369, 0.4206, 0.9246], ["S", "8f", 0.1487, 0.0284, 0.907], ["Cl", "8f", 0.0762, 0.2123, 0.5499]], "relaxed_in": "r²SCAN+rVV10", "starting_structure": "a measured one from the Crystallography Open Database"}, "ground_state": {"method": "r²SCAN+rVV10", "program": "dft", "energy_above_hull_meV_per_atom": 228, "magnetic_order": "ferromagnetic", "kind_of_order_is_decided_in_this_method": false}, "notes_on_the_results": {"notes": ["Where the gap without exact exchange is narrow or closed, as it is here, HSE06's electronic permittivity can be far off.", "The remaining notes are on the crystal's structure and ground state.", "Its volume ends 5% smaller than in the measured structure from which it began. The calculation leaves out thermal and zero-point expansion.", "The magnetic order is undecided, since the lowest states are too close to rank with confidence.", "The gap depends on the order: in r²SCAN+rVV10 and on the same k-points, another state, with opposed spins and no net moment, has a gap that is 0.05 eV wider."]}, "run_times": {"this_property": ["HSE06 single point (46 atoms, 16 k-points, spin-polarised): 2.0 min on 16 vCPUs (Intel Xeon).", "HSE06 DFPT permittivity and Born charges with their ground state (46 atoms, 16 k-points, further k-points of its own for the field's response, spin-polarised): 45 min on 32 vCPUs (Intel Xeon).", "Together these used 25 vCPU-hours."]}}